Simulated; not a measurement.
{"formula": "Ba4ZrV3O12", "space_group": "C2", "property": "Bader charges", "method": {"name": "r²SCAN+U (U = 1 eV on V), with Bader's analysis of the density", "program": "our DFT code", "known_error": "In our tests on over 100 crystals, our DFT code's and VASP's mean charges of an element differed by 0.01 e in the median, and by about 0.3 e at most, in perchlorates, where our DFT code's match a calculation with all the electrons."}, "notes": ["Sites are numbered by element in the order of the structure's list, and are given only where an element's atoms differ by 0.05 e or more.", "A Bader charge is not an oxidation state: in a salt it's usually smaller, and in an alloy it also counts how the atoms share the space.", "Our own script averages the atoms' charges, and gives any maximum of the density on a bond between two like atoms of a non-metal or metalloid to those atoms.", "The remaining notes are on the crystal's structure and ground state.", "r²SCAN+U can choose the wrong magnetic order, or give one to a crystal that really has none.", "A U can give moments to a compound with one d electron that really has none, as it does the metal SrVO₃, and VO₂, whose ions really pair.", "With a U, an order of the d orbitals can distort a crystal far more than it really does."], "caution": "The crystal's structure or ground state is in some doubt; see the notes after the results.", "structure": {"cell": {"a": 10.052, "b": 5.797, "c": 9.961, "beta": 108.31}, "sites": [["Ba", "4c", 0.1315, 0, 0.3942], ["Ba", "4c", 0.2164, 0.4836, 0.1519], ["Zr", "2a", 0, 0.9873, 0], ["V", "2b", 0, 0.5155, 0.5], ["V", "4c", 0.0951, 0.4828, 0.7712], ["O", "4c", 0.0395, 0.7166, 0.867], ["O", "4c", 0.0437, 0.2343, 0.8737], ["O", "4c", 0.1081, 0.4869, 0.38], ["O", "4c", 0.1211, 0.7264, 0.6284], ["O", "4c", 0.1219, 0.2792, 0.6363], ["O", "4c", 0.2116, 0.9767, 0.1187]], "relaxed_in": "r²SCAN+U (U = 1 eV on V)", "starting_structure": "a calculated one from the Open Quantum Materials Database"}, "values": {"mean_charges_e": {"Ba": 1.61, "Zr": 2.62, "V": 2.15, "O": -1.29}, "charges_of_unlike_sites_e": {"O1": -1.29, "O2": -1.32, "O3": -1.27, "O4": -1.29, "O5": -1.26, "O6": -1.32}, "mean_basin_volumes_Å3": {"Ba": 22.2, "Zr": 10.0, "V": 6.8, "O": 13.0}}, "ground_state": {"method": "r²SCAN+U", "program": "our DFT code", "energy_above_hull_meV_per_atom": 44, "magnetic_order": "antiferromagnetic"}, "notes_on_the_results": {"notes": ["The remaining notes are on the crystal's structure and ground state.", "The crystal's relaxation began in space group R-3m with 20 atoms in the primitive cell, and didn't keep that symmetry.", "The lowest calculated mixture of competing phases rests on the fitted energy of V, with which that metal's compounds are usually off by 0.1 eV for each of its atoms, and seldom by over 0.3. Alloys and other metal-rich compounds of V are left out in r²SCAN+U, and one of them might lower the mixture.", "Against the structure on which the magnetic orders were first compared, the lowest one's relaxation strains the crystal by up to 1.2% and shifts atoms by up to 0.11 Å."]}, "run_times": {"this_property": ["Our DFT code, r²SCAN+U single point with Bader charges (40 atoms, 96 k-points, spin-polarised): 3.5 min on 16 vCPUs (AMD EPYC)."]}}